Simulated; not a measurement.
{"formula": "KBa3NbO6", "space_group": "R-3c", "property": "spin–orbit splittings at the band edges", "method": {"name": "r²SCAN with spin–orbit coupling", "program": "dft", "known_error": "In our tests on 11 semiconductors with no atom heavier than tellurium, r²SCAN's split-off energies were typically 5% under the measured ones (in Carrier and Wei, arXiv:cond-mat/0403409), while its gaps are usually too narrow, and its spin splittings have had only one test against measurement (Sakano et al., arXiv:1205.3005)."}, "notes": ["The bands, and so the gap, were made self-consistent with spin–orbit coupling, with no atom moved.", "The crystal has an inversion, which with time reversal keeps every level twofold, so no band's spins are split.", "Coordinates of k are in the reciprocal axes of the conventional cell.", "The remaining notes are on the crystal's structure and ground state.", "In a wide-gap oxide of Ti, V, Nb, Ta, Mo or W, the gap in r²SCAN is typically 0 to 15% below the measured edge of absorption, by our tests."], "structure": {"cell": {"a": 10.199, "c": 12.734}, "sites": [["K", "6a", 0, 0, 0.25], ["Ba", "18e", 0.3547, 0, 0.25], ["Nb", "6b", 0, 0, 0], ["O", "36f", 0.0211, 0.1726, 0.4096]], "relaxed_in": "r²SCAN", "starting_structure": "a guess, made by putting other elements into another crystal's structure, and relaxing or resizing it with learned potentials"}, "values": {"r²SCAN_gap_without_the_coupling_eV": 3.73, "r²SCAN_gap_with_the_coupling_eV": 3.72, "valence_top_at": "near k = (0, 0, 0.38)", "conduction_bottom_at": "zone-boundary point k = (0, 0.5, 1)", "valence_spin_splitting_meV": 0, "valence_spin_splitting_coefficient_α_eV_Å": 0, "conduction_spin_splitting_meV": 0, "conduction_spin_splitting_coefficient_α_eV_Å": 0}, "ground_state": {"method": "r²SCAN", "program": "dft", "energy_above_hull_meV_per_atom": 0, "magnetic_order": "none"}, "notes_on_the_results": {"notes": ["Without the coupling, neither edge is a threefold level that lies clear of the other bands, so no split-off energy is given."]}, "run_times": {"this_property": ["r²SCAN+SOC single point with band energies (22 atoms, 32 k-points, with a search for the band edges over many further k-points): 13 s on 16 vCPUs (AMD EPYC)."]}}